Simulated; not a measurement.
{"formula": "TlIn2F4", "space_group": "P1", "property": "Bader charges", "method": {"name": "r²SCAN, with Bader's analysis of the density", "program": "our DFT code", "known_error": "In our tests on over 100 crystals, our DFT code's and VASP's mean charges of an element differed by 0.01 e in the median, and by about 0.3 e at most, in perchlorates, where our DFT code's match a calculation with all the electrons."}, "notes": ["Sites are numbered by element in the order of the structure's list, and are given only where an element's atoms differ by 0.05 e or more.", "A Bader charge is not an oxidation state: in a salt it's usually smaller, and in an alloy it also counts how the atoms share the space.", "Our own script averages the atoms' charges, and gives any maximum of the density on a bond between two like atoms of a non-metal or metalloid to those atoms.", "The values leave out spin–orbit coupling.", "The remaining notes are on the crystal's structure and ground state.", "Without spin–orbit coupling, the gap in r²SCAN of a halide of Tl or Pb is typically about 10% too narrow."], "values": {"mean_charges_e": {"Tl": 0.81, "In": 1.2, "F": -0.8}, "charges_of_unlike_sites_e": {"In1": 1.64, "In2": 0.91, "In3": 1.36, "In4": 0.91}, "mean_basin_volumes_Å3": {"Tl": 28.3, "In": 22.0, "F": 15.0}}, "structure": {"cell": {"a": 6.087, "b": 6.948, "c": 7.639, "alpha": 113.58, "beta": 103.18, "gamma": 105.21}, "sites": [["Tl", "1a", 0, 0, 0], ["Tl", "1a", 0.3163, 0.6673, 0.8054], ["In", "1a", 0.2574, 0.6341, 0.2907], ["In", "1a", 0.6333, 0.3313, 0.4378], ["In", "1a", 0.7595, 0.4545, 0.058], ["In", "1a", 0.9595, 0.0491, 0.5491], ["F", "1a", 0.1572, 0.8116, 0.5461], ["F", "1a", 0.2547, 0.3656, 0.3803], ["F", "1a", 0.3668, 0.9464, 0.2782], ["F", "1a", 0.4161, 0.4437, 0.0799], ["F", "1a", 0.6141, 0.7694, 0.5073], ["F", "1a", 0.6104, 0.0967, 0.9508], ["F", "1a", 0.6315, 0.4488, 0.7736], ["F", "1a", 0.8091, 0.8324, 0.2014]], "relaxed_in": "r²SCAN", "starting_structure": "a calculated one from the Alexandria database"}, "ground_state": {"method": "r²SCAN", "program": "our DFT code", "energy_above_hull_meV_per_atom": 63, "magnetic_order": "none"}, "run_times": {"this_property": ["Our DFT code, r²SCAN single point with Bader charges (14 atoms, 150 k-points): 26 s on 16 vCPUs (Intel Xeon)."]}}